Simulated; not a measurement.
{"formula": "Sr2Ir2Sn", "space_group": "C2/c", "property": "plasma frequency and Fermi velocity", "method": {"name": "r²SCAN", "program": "The DFT code and BoltzTraP2 26.3.1", "known_error": "In our tests on 28 metals, its plasma frequencies missed the measured ones by 13% in the median and were mostly too high, most of all in the magnets Fe and FeSn, at 1.7 and 2.6 times the measured."}, "notes": ["BoltzTraP2 interpolated the bands from 4976 irreducible k-points. The sums over the Fermi surface are at 300 K, without spin–orbit coupling. The plasma frequency is Drude's, unscreened. All electrons are taken to have one mean free path λ, which isn't calculated. Correlations that make electrons heavier are left out."], "values": {"plasma_frequency_eV": 1.68, "rms_fermi_velocity_1e5_m_per_s": 3.66, "resistivity_times_mean_free_path_1e-16_ohm_m2": 68.9, "lowest_plasma_frequency_eV": 1.24, "highest_plasma_frequency_eV": 2.26, "resistivity_times_mean_free_path_along_best_axis_1e-16_ohm_m2": 39.9, "resistivity_times_mean_free_path_along_worst_axis_1e-16_ohm_m2": 122}, "structure": {"cell": {"a": 10.237, "b": 6.14, "c": 8.073, "beta": 102.3}, "sites": [["Sr", "8f", 0.1459, 0.1376, 0.1421], ["Ir", "8f", 0.1445, 0.3451, 0.5086], ["Sn", "4e", 0, 0.5925, 0.25]], "relaxed_in": "r²SCAN", "starting_structure": "a calculated one from the Open Quantum Materials Database"}, "ground_state": {"method": "r²SCAN", "program": "dft", "energy_above_hull_meV_per_atom": 0, "magnetic_order": "none"}, "notes_on_the_results": {"notes": ["The plasma frequency is 2.26 eV at 17° from c, 1.36 along b and 1.24 at 17° from the normal to the bc plane, with a root mean square of 1.68. On their own k-mesh, these sums have 0.20 states per eV and atom at the Fermi level.", "The resistivity times λ is 39.9 × 10⁻¹⁶ Ω m² at 19° from c, 97.3 along b and 122 at 19° from the normal to the bc plane, with a harmonic mean of 68.9."]}, "run_times": {"this_property": ["r²SCAN single point with band energies, 12 runs (10 atoms, 192 k-points): from 15 s (bands at 88 k-points) to 53 s (bands at 1,244 k-points) on 16 vCPUs (AMD EPYC), summing to 6.6 min.", "BoltzTraP2, band interpolation and Boltzmann transport, 4 runs (10 atoms): from 4 s (5 bands, 88 irreducible k-points) to 17 s (6 bands, 1,710 irreducible k-points) on 4 vCPUs (AMD EPYC), summing to 31 s.", "BoltzTraP2, band interpolation and Boltzmann transport (10 atoms, 6 bands, 4,976 irreducible k-points): 73 s on 32 vCPUs (AMD EPYC).", "r²SCAN single point with band energies (10 atoms, 192 k-points, bands at 320 k-points): 29 s on 16 vCPUs (AMD EPYC).", "Together these used 2.6 vCPU-hours."]}}